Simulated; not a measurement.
{"what": "the Al 2p, O 1s and W 4f XPS lines at a defect", "defect": "Al in place of W", "place": "in the electrode's outer plane at interface 1", "stack": "amorphous HfO₂ between W(110) electrodes with 6.2 more O per nm²", "model": "The clean cell has 250 atoms and an area of 114 Å², with sides of 10.4 and 11.0 Å. It repeats the electrode and the oxide with no vacuum, so it's a shorted capacitor with two interfaces, whose outer planes of metal are 19.9 Å apart. The electrode is 5 atomic planes of bcc W(110). It has r²SCAN's lattice. The oxide has 7 O atoms beyond its formula for each interface. So thin a glass lies partly in layers along the electrodes. The learned potential PET-MAD melted the oxide and cooled it over 19 ps to its bulk's density, with springs that kept the electrode whole and the layers from mixing. r²SCAN took the lowest of 3 such stacks, tried 28 local disturbances on it (none of the last round lowered it by over 0.06 eV), and relaxed its atoms and period. It is one model, and a real interface has many structures. A barrier comes from a straight line through the oxide's inner potentials, extended towards the metal, though in a glass they can bend. ", "method": "XPS binding energies by ΔSCF in VASP 6.6.1, with plane waves to 420 eV and PAW potentials, in the meta-GGA r²SCAN, the meta-GGA LAK and the GGA PBEsol, each self-consistent. A binding energy is the total energy with one core electron taken from one atom, less the ground state's, with the atoms held. The valence electrons relax about the hole. The hole is spherical and has no spin, and the other core electrons are frozen, so there are no multiplets, spin–orbit splittings, satellites or widths. The structures were relaxed beforehand in our DFT code's r²SCAN. The runs have the one k-point (¼, ¼, 0), 0.2 eV of Gaussian smearing and no spin. The electron goes to the Fermi level, so the cell stays neutral. The hole's periodic images are removed by this study's own model of a Gaussian charge between grounded plates, with the oxide's calculated optical permittivity. The metal's electrons screen the hole, partly on its own atom, whose gain is counted in the bands within about 1 eV of the Fermi level. Holes are made only in the metal and within about 5.5 Å of it, since in so small a cell a further one and its images can pull the oxide's conduction band down to the Fermi level. The defect has the lowest form that a search found near its site, from starts that were built by rule or proposed by learned potentials. It's named as it was built, and its bonds show what it became. Only a few of the added and near atoms have a hole. Most near ones were picked for a bond to an added atom or for the largest change of their potential in our DFT code, so they aren't typical. The Fermi level sets its charge. Its own images are removed by that model too, with the static permittivity and a charge that is fitted to the far atoms' levels. The PAW files are Al_GW, Hf_sv_GW, O and W_sv_GW. Where mixing didn't settle, a run went on by direct minimisation, and any error from FEXCP is that first try's.", "known_errors": "Against measurements, this study's HSE06 values (r²SCAN's at metals) were off on average by 0.32 eV (28.4%) in 55 shifts of atoms at interfaces or defects (with the right sign in 50 of the 51 of 0.3 eV or more), 0.33 eV (12.1%) in 16 shifts between layers (with the right sign in 16 of the 16 of 0.3 eV or more) and 0.42 eV (42% of a typical shift of 1 eV) in 38 lines counted from another element's or from a metal's Fermi level. Our marks are 25% with nine right signs in ten for each of the first two groups, and 0.5 eV for the third. By those, the first misses. Without GeO₂'s values, whose miss led us to change Ge's PAW file, the first group was 0.29 eV (26.6%) off, and the first misses. 49 more measured values have no calculated one. A measured peak's assignment to a bonding is itself often inferred, and some were measured on another shell, as Ga's and Ge's 3d. Of the shifts in the first two groups, O's 12 were 0.50 eV (32.1%) off; W's 3 were 0.08 eV (22%) off, too small. As a test of the frozen core, HSE06's shifts between gas molecules were set against all-electron ΔSCF in PySCF: Al 2p was, on average over 2 shifts, 0.15 eV (12%) off; O 1s was, on average over 15 shifts, 0.02 eV (1%) off; W 4f was, in one shift, 0.20 eV (5%) too large. The oxide's binding energies include this model's interface dipole, and are probably too high: against 18 measurements, such stacks' barriers for electrons in our DFT code's HSE06 were 0.8 eV off on average (25%) with oxidised interfaces and 1.3 eV (42%) with stoichiometric ones, mostly too low. In r²SCAN, in two stacks on Ru, a 4 × 4 mesh of k-points lowered the metal's line by 0.12 to 0.13 eV, which can be most of a metal atom's shift, and six of the oxide's by up to 0.06 eV (6% of a shift of 1 eV). In four stacks, twice the area moved eight of the oxide's lines by −0.07 to +0.12 eV. It raised most those whose hole draws part of an electron into the oxide, as happens where the barrier is low. ", "conventions": "A shift is positive where the binding energy is higher, and counts from a layer's mean line in the clean stack: O 1s from that of the amorphous HfO₂ and W 4f from that of the electrode. A mean line is that of the layer's regular inner atoms, with their mean initial state and the mean screening of up to three of them. In the oxide they are those 3 to 5.5 Å from the metal, which screens them more than it would a thick film, and so unevenly that this zero is uncertain by a few tenths of an eV. A shift's initial-state part is that of the core's Kohn–Sham level in the ground state, and its final-state part is the rest, which comes from how the hole is screened. Each binding energy is calculated as a difference from the same line in a gas, and put on an absolute scale by the measured Al 2p at 79.33 eV in Al(C₅H₇O₂)₃ (as given in Schaaf, Lawrence Berkeley Laboratory preprint LBL-4176, 1975, on an old scale that is probably about 0.2 eV low), O 1s at 539.9 eV in H₂O (as given in Huang, J. Chem. Theory Comput., 20, 7990, 2024) and W 4f₇/₂ at 37.92 eV in W(CO)₆ (as given in Chen, Lawrence Berkeley Laboratory preprint LBL-11443, 1980). A shift uses no measured value. Bader charges are our DFT code's, in r²SCAN, without the hole. Atoms keep their numbers in the clean stack. A depth counts from the plane that divides two layers, which an interface's own atoms can lie on either side of. Added atoms follow the last. A change is an atom's binding energy with the defect, less its own in the clean stack. Places in Å count from the defect's centre, with z across the layers.", "mean_lines_of_the_clean_stack": [{"line": "W 4f", "layer": "electrode", "inner_atoms": 16, "of_which_a_hole_counts_in_the_mean": 1, "shift_eV": "the zero", "W 4f₇/₂ binding energy from the Fermi level, eV": {"r²SCAN": 31.08, "LAK": 31.16, "PBEsol": 31.13}, "standard_deviation_of_their_initial_state_shifts_in_PBEsol_eV": 0.02}, {"line": "O 1s", "layer": "amorphous HfO₂", "inner_atoms": 36, "of_which_a_hole_counts_in_the_mean": 3, "shift_eV": "the zero", "O 1s binding energy from the Fermi level, eV": {"r²SCAN": 531.19, "LAK": 531.17, "PBEsol": 531.28}, "standard_deviation_of_their_initial_state_shifts_in_PBEsol_eV": 0.21, "part of the line that is screening by the other layers, in the continuum model, eV": -0.31}], "the_same_atoms_in_the_clean_stack": [{"atom": "O97", "place": "1.5 Å outside the electrode's outer plane at interface 1", "bonds_angstrom": {"W67": 2.04, "Hf94": 2.054, "W70": 2.061}, "bond_angles_degrees": [90, 106, 158], "bader_charge": -1.27, "O 1s shift, eV": {"r²SCAN": -0.44, "LAK": -0.5, "PBEsol": -0.31}, "parts_of_PBEsol's_shift_eV": {"initial_state": 0.39, "final_state": -0.7}, "O 1s binding energy from the Fermi level, eV": {"r²SCAN": 530.75, "LAK": 530.68, "PBEsol": 530.96}}, {"atom": "W69", "place": "in the electrode's outer plane at interface 1", "bonds_angstrom": {"O121": 2.197, "O124": 2.337, "W70": 2.652, "W66": 2.735, "W52": 2.739, "W73": 2.822, "W57": 2.863, "W53": 3.105, "W65": 3.148, "W74": 3.253, "W56": 3.278}, "bader_charge": 0.31, "W 4f shift, eV": {"r²SCAN": 0.16, "LAK": 0.16, "PBEsol": 0.18}, "parts_of_PBEsol's_shift_eV": {"initial_state": 0.27, "final_state": -0.09}, "W 4f₇/₂ binding energy from the Fermi level, eV": {"r²SCAN": 31.24, "LAK": 31.32, "PBEsol": 31.3}}], "with_the_defect": [{"place": "in the electrode's outer plane at interface 1", "new_bonds_angstrom": {"W53–Al251": 2.65, "W54–Al251": 3.05, "W57–Al251": 2.97, "W58–Al251": 2.65, "W69–Al251": 2.7, "W71–Al251": 2.93, "W74–Al251": 2.8, "O97–Al251": 1.82, "O125–Hf146": 2.79}, "broken_bonds_angstrom": {"W79–O134": 2.75}, "atoms_with_a_hole": [{"atom": "Al251", "which": "added", "place": "in the electrode's outer plane at interface 1", "bonds_angstrom": {"O97": 1.821, "W53": 2.648, "W58": 2.652, "W69": 2.701, "W74": 2.796, "W71": 2.931, "W57": 2.972, "W54": 3.046}, "bader_charge": 1.84, "Al 2p binding energy from the Fermi level, eV": {"r²SCAN": 72.83, "LAK": 72.78, "PBEsol": 73.05}}, {"atom": "O97", "which": "bonded to the added Al", "place": "1.3 Å outside the electrode's outer plane at interface 1", "bonds_angstrom": {"Al251": 1.821, "Hf94": 2.046, "W67": 2.123}, "bond_angles_degrees": [92, 117, 141], "bader_charge": -1.46, "O 1s shift, eV": {"r²SCAN": -0.66, "LAK": -0.72, "PBEsol": -0.57}, "parts_of_PBEsol's_shift_eV": {"initial_state": -0.11, "final_state": -0.46}, "O 1s binding energy from the Fermi level, eV": {"r²SCAN": 530.53, "LAK": 530.46, "PBEsol": 530.71}, "change_eV": {"r²SCAN": -0.22, "LAK": -0.22, "PBEsol": -0.26}, "parts_of_PBEsol's_change_eV": {"initial_state": -0.5, "final_state": 0.24}}, {"atom": "W69", "which": "bonded to the added Al", "place": "in the electrode's outer plane at interface 1", "bonds_angstrom": {"O121": 2.202, "O124": 2.352, "W52": 2.659, "Al251": 2.701, "W66": 2.71, "W68": 2.75, "W57": 2.773, "W73": 2.79, "W65": 3.083, "W53": 3.139, "W56": 3.198, "W74": 3.272}, "bader_charge": 0.04, "W 4f shift, eV": {"r²SCAN": -0.08, "LAK": -0.11, "PBEsol": -0.05}, "parts_of_PBEsol's_shift_eV": {"initial_state": 0.02, "final_state": -0.07}, "W 4f₇/₂ binding energy from the Fermi level, eV": {"r²SCAN": 30.99, "LAK": 31.05, "PBEsol": 31.08}, "change_eV": {"r²SCAN": -0.25, "LAK": -0.27, "PBEsol": -0.23}, "parts_of_PBEsol's_change_eV": {"initial_state": -0.24, "final_state": 0.01}}], "near_atoms_angstrom": {"Al251": [0.0, 0.0, 0.0], "O97": [-0.07, 1.13, 1.42], "W53": [1.14, 1.1, -2.12], "W58": [-1.33, -1.0, -2.07], "W69": [2.64, -0.55, 0.08], "W74": [0.25, -2.78, 0.12], "O175": [-2.27, -0.62, 1.58], "W67": [-0.16, 2.84, 0.17], "W71": [-2.85, 0.7, 0.08], "W57": [1.33, -1.59, -2.13], "W54": [-1.52, 1.73, -2.0], "O141": [0.34, -1.49, 2.85], "O124": [2.46, 0.87, 1.95], "W66": [2.46, 2.16, 0.16], "Hf94": [0.78, 0.47, 3.16], "W75": [-2.57, -2.06, 0.19], "O140": [-2.73, 2.08, 1.73]}, "PBEsol's initial-state changes of the near atoms' lines, with no hole, eV": {"O97 1s": -0.5, "W53 4f": -0.18, "W58 4f": -0.06, "W69 4f": -0.24, "W74 4f": -0.04, "O175 1s": -0.51, "W67 4f": -0.19, "W71 4f": -0.08, "W57 4f": 0.02, "W54 4f": 0.04, "O141 1s": 0.11, "O124 1s": -0.04, "W66 4f": -0.07, "Hf94 4f": 0.02, "W75 4f": 0.05, "O140 1s": -0.08}}], "agreement_of_the_functionals_on_the_changes": {"margin": 0.1, "all methods": {"on_each_atom's_sign": {"agree": 2, "disagree": 0}, "on_each_pair's_order": {"agree": 0, "disagree": 0, "too_close_to_tell": 1}}, "LAK against r²SCAN": {"on_each_atom's_sign": {"agree": 2, "disagree": 0}, "on_each_pair's_order": {"agree": 0, "disagree": 0, "too_close_to_tell": 1}, "mean_difference": -0.01, "mean_absolute_difference_as_percent_of_the_mean_size": 4.3, "mean_absolute_difference_in_changes_between_atoms_as_percent_of_their_mean_size": null}, "PBEsol against r²SCAN": {"on_each_atom's_sign": {"agree": 2, "disagree": 0}, "on_each_pair's_order": {"agree": 0, "disagree": 0, "too_close_to_tell": 1}, "mean_difference": -0.01, "mean_absolute_difference_as_percent_of_the_mean_size": 12.8, "mean_absolute_difference_in_changes_between_atoms_as_percent_of_their_mean_size": null}}, "median minutes for one hole on 32 CPUs, with each functional starting from the last one's orbitals": {"PBEsol": 15.4, "r²SCAN": 10.6, "LAK": 12.1}, "run_times": ["single points of the ground state in VASP, in PBEsol, then r²SCAN, then LAK, 2 runs (250 atoms): 1,561 to 1,746 s each on 32 vCPUs (AMD EPYC, Intel Xeon).", "single points with a core hole in VASP, in PBEsol, then r²SCAN, then LAK, 9 runs (250 atoms): 1,492 to 4,679 s each on 32 vCPUs (AMD EPYC)."]}